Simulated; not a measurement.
{"series": "Mn through graphene with a single C vacancy, under biaxial tension", "what_changes": "the strain", "about": "These values are gathered from the members' own records, and the series may have further members that aren't given here. A pair of members is compared in the methods that have both. The methods disagree on it if two put it in opposite orders, each by more than any stated margin, and it's otherwise too close to tell if one is within that margin. Signs are counted likewise. A percentage is null where the mean size is within the margin. Agreement between methods doesn't show that they're right.", "quantities": [{"quantity": "the barrier for one neutral atom to pass through, from where it lands on the upper face (0 where it falls into the opening; a low one can hide a deep trap, as it leaves out the energy to get away), in eV", "methods_and_checks": ["Plane-wave PAW DFT in our DFT code, on a neutral, free-standing sheet. r²SCAN+rVV10 (in TaS₂ and NbS₂, rev-vdW-DF2) relaxed the minima and paths, which the learned potential PET-MAD-S 1.6 proposed, and the other functionals are single points at its structures. The barriers are unchecked, as we found no measured one for a metal's passage through a known opening. Against related measurements, mostly on supported sheets or bulk crystals, r²SCAN+rVV10 missed two of our marks. Taking a top under the free atom's energy plus 0.3 eV as passable, it gave 4 of 5 reported outcomes (3 of them inferred with DFT's help), but not the only one that was blocked, Au at bilayer silica. For K on graphene it gave a binding 46% (0.46 eV) stronger, and a height just over 7% lower, than those on graphite, against marks of 25% and 7%. It met our marks on 6 bond lengths in graphene's holes (1.2% off on average; 4 are EXAFS fits of N-doped carbon powders) and on adatoms' sites and magnetism (5 of 6 right, but not Co's site). The search can miss a lower path or minimum. A second one, with other random starts and twice the effort, moved 5 of 58 random cases' barriers by over 0.1 eV: one down by 0.4 eV (53%), and four up by 8 to 14%. Another learned potential led DFT to a barrier over 0.1 eV lower in 2 of 27 (by 4 to 5%), and to such a deeper minimum in 1 of 28 (by 7% of its binding). Cells about twice as large moved 10 barriers by 0.05 eV on average (1.5% of their mean, but 45% of the smallest), and their binding energies by up to 7%, though the cases that depend most on the k-mesh weren't among them. In 4 cases VASP, on the same structures, differed by up to 0.02 eV in the barrier (at most 8%) and up to 0.13 eV in the binding energy (29% of that one)."], "members": [{"member": "0%", "note": "In r²SCAN+rVV10 the opening holds the atom 5.5 eV more tightly than the perfect sheet does, so getting away costs more than passing.", "r²SCAN+rVV10": 2.81, "HSE06+rVV10": 2.83, "rev-vdW-DF2": 2.79, "RPBE": 2.86}, {"member": "2%", "note": "In r²SCAN+rVV10 the opening holds the atom 5.8 eV more tightly than the perfect sheet does, so getting away costs more than passing.", "r²SCAN+rVV10": 2.12, "HSE06+rVV10": 2.12, "rev-vdW-DF2": 2.1, "RPBE": 2.28}, {"member": "4%", "note": "In r²SCAN+rVV10 the opening holds the atom 5.9 eV more tightly than the perfect sheet does, so getting away costs more than passing.", "r²SCAN+rVV10": 1.39, "HSE06+rVV10": 1.36, "rev-vdW-DF2": 1.37, "RPBE": 1.5}, {"member": "6%", "note": "In r²SCAN+rVV10 the opening holds the atom 5.9 eV more tightly than the perfect sheet does, so getting away costs more than passing.", "r²SCAN+rVV10": 0.87, "HSE06+rVV10": 0.81, "rev-vdW-DF2": 0.86, "RPBE": 0.94}], "agreement": {"margin": 0.1, "all methods": {"on_each_member's_sign": {"agree": 4, "disagree": 0}, "on_each_pair's_order": {"agree": 6, "disagree": 0}}, "HSE06+rVV10 against r²SCAN+rVV10": {"on_each_member's_sign": {"agree": 4, "disagree": 0}, "on_each_pair's_order": {"agree": 6, "disagree": 0}, "mean_difference": -0.0175, "mean_absolute_difference_as_percent_of_the_mean_size": 1.5, "mean_absolute_difference_in_changes_between_members_as_percent_of_their_mean_size": 4.1}, "rev-vdW-DF2 against r²SCAN+rVV10": {"on_each_member's_sign": {"agree": 4, "disagree": 0}, "on_each_pair's_order": {"agree": 6, "disagree": 0}, "mean_difference": -0.0175, "mean_absolute_difference_as_percent_of_the_mean_size": 1.0, "mean_absolute_difference_in_changes_between_members_as_percent_of_their_mean_size": 0.5}, "RPBE against r²SCAN+rVV10": {"on_each_member's_sign": {"agree": 4, "disagree": 0}, "on_each_pair's_order": {"agree": 6, "disagree": 0}, "mean_difference": 0.0975, "mean_absolute_difference_as_percent_of_the_mean_size": 5.4, "mean_absolute_difference_in_changes_between_members_as_percent_of_their_mean_size": 5.6}}}, {"quantity": "the atom's binding energy in the deepest minimum that was found at the opening with the sheet's atoms in their places, from the free atom (positive where it binds), in eV", "methods_and_checks": ["Plane-wave PAW DFT in our DFT code, on a neutral, free-standing sheet. r²SCAN+rVV10 (in TaS₂ and NbS₂, rev-vdW-DF2) relaxed the minima and paths, which the learned potential PET-MAD-S 1.6 proposed, and the other functionals are single points at its structures. The barriers are unchecked, as we found no measured one for a metal's passage through a known opening. Against related measurements, mostly on supported sheets or bulk crystals, r²SCAN+rVV10 missed two of our marks. Taking a top under the free atom's energy plus 0.3 eV as passable, it gave 4 of 5 reported outcomes (3 of them inferred with DFT's help), but not the only one that was blocked, Au at bilayer silica. For K on graphene it gave a binding 46% (0.46 eV) stronger, and a height just over 7% lower, than those on graphite, against marks of 25% and 7%. It met our marks on 6 bond lengths in graphene's holes (1.2% off on average; 4 are EXAFS fits of N-doped carbon powders) and on adatoms' sites and magnetism (5 of 6 right, but not Co's site). The search can miss a lower path or minimum. A second one, with other random starts and twice the effort, moved 5 of 58 random cases' barriers by over 0.1 eV: one down by 0.4 eV (53%), and four up by 8 to 14%. Another learned potential led DFT to a barrier over 0.1 eV lower in 2 of 27 (by 4 to 5%), and to such a deeper minimum in 1 of 28 (by 7% of its binding). Cells about twice as large moved 10 barriers by 0.05 eV on average (1.5% of their mean, but 45% of the smallest), and their binding energies by up to 7%, though the cases that depend most on the k-mesh weren't among them. In 4 cases VASP, on the same structures, differed by up to 0.02 eV in the barrier (at most 8%) and up to 0.13 eV in the binding energy (29% of that one)."], "members": [{"member": "0%", "r²SCAN+rVV10": 5.89, "HSE06+rVV10": 5.12, "rev-vdW-DF2": 6.2, "RPBE": 5.48}, {"member": "2%", "r²SCAN+rVV10": 6.38, "HSE06+rVV10": 5.71, "rev-vdW-DF2": 6.8, "RPBE": 6.09}, {"member": "4%", "r²SCAN+rVV10": 6.65, "HSE06+rVV10": 5.95, "rev-vdW-DF2": 7.18, "RPBE": 6.46}, {"member": "6%", "r²SCAN+rVV10": 6.77, "HSE06+rVV10": 6.03, "rev-vdW-DF2": 7.4, "RPBE": 6.68}], "agreement": {"margin": 0.1, "all methods": {"on_each_member's_sign": {"agree": 4, "disagree": 0}, "on_each_pair's_order": {"agree": 5, "disagree": 0, "too_close_to_tell": 1}}, "HSE06+rVV10 against r²SCAN+rVV10": {"on_each_member's_sign": {"agree": 4, "disagree": 0}, "on_each_pair's_order": {"agree": 5, "disagree": 0, "too_close_to_tell": 1}, "mean_difference": -0.72, "mean_absolute_difference_as_percent_of_the_mean_size": 11.2, "mean_absolute_difference_in_changes_between_members_as_percent_of_their_mean_size": 11.7}, "rev-vdW-DF2 against r²SCAN+rVV10": {"on_each_member's_sign": {"agree": 4, "disagree": 0}, "on_each_pair's_order": {"agree": 6, "disagree": 0}, "mean_difference": 0.473, "mean_absolute_difference_as_percent_of_the_mean_size": 7.4, "mean_absolute_difference_in_changes_between_members_as_percent_of_their_mean_size": 36.8}, "RPBE against r²SCAN+rVV10": {"on_each_member's_sign": {"agree": 4, "disagree": 0}, "on_each_pair's_order": {"agree": 6, "disagree": 0}, "mean_difference": -0.245, "mean_absolute_difference_as_percent_of_the_mean_size": 3.8, "mean_absolute_difference_in_changes_between_members_as_percent_of_their_mean_size": 36.4}}}]}